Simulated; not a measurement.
{"material": "amorphous Al₆₀La₃₃Mg₇ oxynitride with 21% N", "family": "amorphous high-κ oxides", "design": {"base": "Al", "second": "La", "second_percent": 33, "third": "Mg", "third_percent": 7, "fourth": null, "fourth_percent": 0, "nitrogen": 21}, "nominal_atomic_percent": {"Al": 25.8, "La": 14.19, "Mg": 3.01, "N": 11.97, "O": 45.03}, "method": "One cell of this glass, which learned potentials quenched from the melt and DFT then relaxed. One cell's values scatter about the glass's. Springs kept the hot anions from pairing. So fast a quench leaves more disorder than a real glass has, and the composition may really crystallise or unmix. VASP then calculated the cells in r²SCAN+rVV10 at one k-point, without spin. A cell counts as relaxed if no force is over 0.15 eV/Å. A learned potential proposes how the ions follow a strain or a field, and directions in which it slides are pinned. That can leave one cell's modulus a fifth too high. The moduli are Voigt's averages, an upper bound. Neighbours are counted within 1.32 times the cation's usual distance to its three nearest anions, and their means are over the cations. The mean bond length averages each kind of bond's median. The formation energy is from the elements' crystals and molecules, whose runs had their own cutoff and k-meshes, with no correction. The electrons' responses are plain r²SCAN's. The spectrum is of independent electrons on a finer mesh, with the empty bands raised by HSE06's shift. Tauc's line is fitted where α is 30,000 to 200,000 per cm, and no gap is given where it ends well below the cells' lowest transitions. The index is at 633 nm, from ε∞ in a finite field, with that spectrum's dispersion.", "check_against_measurements": {"summary": "Against measurements on dense films and bulk glasses of oxides and oxynitrides, this method's mean error, and its root-mean-square error in a change, were: density 1% low and 5% (45 cases); Young's modulus 18% low and 21% (29 cases); index 1% high and 3% (34 cases); dielectric constant κ 3% low and 37% (76 cases); Tauc gap 13% low and 23% (31 cases, and 1 with no value). Over amorphous materials of all sorts, they were 1% high and 2% for 50 bond lengths, and 1% high and 13% for 53 coordination numbers. No formation energy or thermal conductivity was compared.", "properties": {"density": {"bar": "met", "least_change_taken_as_resolved": "12%"}, "Young's modulus": {"bar": "missed, with an error in a change of 21% (23% among films), against a bar of 11% and 64% for predicting no change", "least_change_taken_as_resolved": "26%"}, "refractive index": {"bar": "missed, with an error in a change of 4.1% among films, against a bar of 3.5% and 19% for predicting no change", "least_change_taken_as_resolved": "7%"}, "dielectric constant κ": {"bar": "missed, with an error in a change of 37% (45% among films), against a bar of 15% and 90% for predicting no change", "least_change_taken_as_resolved": "57%"}, "Tauc gap": {"bar": "missed, with an error in a change of 23%, against a bar of 9% and 39% for predicting no change", "least_change_taken_as_resolved": "26%"}, "mean bond length": {"bar": "missed, with an error in a change of 2.7% among films, against a bar of 2% and 22% for predicting no change", "least_change_taken_as_resolved": "4%"}, "mean coordination number": {"bar": "missed, with an error in a change of 13% (15% among films), against a bar of 10% and 69% for predicting no change", "least_change_taken_as_resolved": "17%"}}}, "atoms_in_the_cell": {"Al": 26, "La": 14, "Mg": 3, "N": 12, "O": 45}, "density_g_per_cm3": 4.405, "youngs_modulus_gpa": 103.609, "mean_coordination": 5.0, "mean_bond_length_angstrom": 2.134, "formation_energy_ev_per_atom": -2.936, "static_dielectric_constant": 15.689, "refractive_index": 1.93, "tauc_gap_ev": 4.313, "bulk_modulus_gpa": 99.443, "shear_modulus_gpa": 39.058, "electronic_dielectric_constant": 3.613, "hse06_gap_between_levels_at_gamma_ev": 4.018, "failures": [], "structure_from_the_learned_potential": {"cubic_cell_side_angstrom": 11.069, "positions_angstrom": {"Al": [[10.357, 2.92, 9.262], [9.241, 5.73, 4.608], [4.755, 5.572, 5.219], [5.899, 1.389, 7.721], [6.399, 6.598, 3.142], [1.482, 1.486, 10.921], [5.559, 8.012, 7.178], [8.687, 8.613, 3.55], [5.808, 9.261, 2.438], [3.04, 5.596, 7.551], [10.635, 6.707, 0.268], [8.641, 1.991, 6.571], [8.158, 10.119, 0.925], [9.481, 1.673, 0.782], [6.884, 3.698, 4.534], [0.311, 7.907, 3.102], [4.113, 3.153, 6.41], [1.527, 8.84, 0.088], [6.673, 1.369, 2.135], [8.66, 8.208, 6.562], [1.798, 5.628, 4.571], [3.661, 7.983, 9.294], [9.892, 8.779, 9.502], [9.202, 2.517, 3.702], [2.848, 0.896, 5.828], [1.781, 4.497, 9.935]], "La": [[5.13, 3.373, 10.294], [3.013, 9.034, 4.551], [8.096, 0.768, 9.429], [0.276, 3.39, 6.254], [0.377, 3.946, 1.77], [10.714, 10.652, 6.138], [6.53, 10.377, 5.227], [0.538, 0.037, 2.326], [7.005, 7.34, 10.619], [4.286, 10.77, 0.135], [7.179, 4.972, 7.638], [3.622, 2.475, 3.105], [3.478, 6.507, 1.656], [0.019, 6.435, 8.127]], "Mg": [[3.416, 0.414, 8.354], [1.855, 9.245, 8.096], [8.872, 4.818, 10.422]], "N": [[4.423, 1.334, 6.737], [7.849, 0.818, 0.819], [9.932, 1.756, 7.864], [5.135, 3.809, 5.028], [1.867, 10.791, 6.798], [7.398, 2.356, 3.472], [0.761, 3.075, 10.339], [0.497, 7.946, 1.305], [6.907, 8.312, 3.535], [10.263, 2.042, 2.35], [2.576, 7.29, 8.014], [9.404, 7.083, 9.962]], "O": [[9.058, 2.804, 10.519], [0.559, 9.414, 4.083], [9.201, 9.665, 2.255], [10.827, 0.687, 0.071], [0.871, 5.934, 10.392], [5.19, 2.041, 1.307], [1.974, 1.917, 1.586], [3.457, 9.74, 9.144], [2.194, 4.483, 3.275], [4.727, 6.434, 3.738], [5.634, 6.411, 6.475], [8.905, 6.496, 6.241], [3.076, 5.596, 5.765], [4.095, 8.892, 2.443], [3.053, 1.369, 10.029], [3.325, 4.683, 10.827], [1.653, 4.609, 8.112], [7.384, 0.768, 6.891], [6.948, 5.063, 9.981], [6.512, 9.358, 0.816], [8.864, 9.34, 5.185], [5.344, 7.659, 8.931], [1.812, 7.12, 3.672], [4.269, 4.286, 7.805], [9.779, 5.356, 1.017], [8.68, 9.723, 10.322], [3.135, 7.977, 10.972], [9.803, 7.184, 3.648], [2.449, 2.676, 5.71], [7.962, 3.506, 6.001], [6.631, 2.818, 8.414], [4.761, 9.136, 6.066], [7.15, 8.727, 7.178], [5.656, 0.552, 9.261], [2.018, 10.463, 0.602], [9.796, 4.481, 8.528], [5.921, 10.977, 2.953], [9.921, 8.861, 7.663], [7.451, 5.41, 4.029], [0.591, 8.955, 9.622], [9.723, 1.565, 5.171], [5.932, 6.428, 1.43], [0.393, 5.581, 5.63], [2.905, 0.409, 4.128], [9.914, 4.135, 4.159]]}}, "structure_relaxed_by_dft": {"cubic_cell_side_angstrom": 11.079, "positions_angstrom": {"Al": [[10.387, 2.876, 9.276], [9.259, 5.738, 4.608], [4.76, 5.58, 5.213], [5.887, 1.383, 7.722], [6.41, 6.587, 3.136], [1.5, 1.419, 10.943], [5.557, 8.037, 7.178], [8.703, 8.62, 3.554], [5.815, 9.256, 2.433], [3.059, 5.614, 7.548], [10.663, 6.708, 0.294], [8.628, 1.979, 6.572], [8.145, 10.138, 0.918], [9.47, 1.679, 0.769], [6.894, 3.705, 4.535], [0.318, 7.917, 3.111], [4.1, 3.177, 6.419], [1.528, 8.867, 0.082], [6.685, 1.374, 2.144], [8.678, 8.21, 6.568], [1.804, 5.629, 4.569], [3.666, 8.005, 9.302], [9.899, 8.762, 9.522], [9.219, 2.525, 3.71], [2.826, 0.927, 5.851], [1.809, 4.464, 9.957]], "La": [[5.137, 3.344, 10.306], [3.013, 9.081, 4.53], [8.099, 0.748, 9.426], [0.217, 3.419, 6.303], [0.379, 3.93, 1.73], [10.713, 10.693, 6.189], [6.557, 10.376, 5.217], [0.474, 0.017, 2.31], [7.008, 7.334, 10.625], [4.312, 10.784, 0.121], [7.133, 4.966, 7.629], [3.593, 2.479, 3.108], [3.461, 6.511, 1.656], [0.05, 6.431, 8.144]], "Mg": [[3.402, 0.439, 8.374], [1.852, 9.259, 8.105], [8.923, 4.837, 10.41]], "N": [[4.387, 1.365, 6.774], [7.839, 0.83, 0.804], [9.907, 1.723, 7.878], [5.152, 3.812, 5.048], [1.843, 10.837, 6.838], [7.415, 2.355, 3.481], [0.793, 3.019, 10.333], [0.501, 7.983, 1.309], [6.922, 8.304, 3.519], [10.259, 2.032, 2.342], [2.584, 7.308, 8.011], [9.436, 7.053, 9.977]], "O": [[9.081, 2.82, 10.519], [0.549, 9.431, 4.076], [9.182, 9.686, 2.255], [10.793, 0.678, 0.052], [0.894, 5.874, 10.494], [5.188, 2.036, 1.33], [1.966, 1.898, 1.604], [3.458, 9.762, 9.141], [2.199, 4.525, 3.225], [4.735, 6.428, 3.723], [5.624, 6.442, 6.465], [8.915, 6.499, 6.243], [3.083, 5.581, 5.764], [4.096, 8.927, 2.444], [3.102, 1.395, 10.065], [3.348, 4.659, 10.871], [1.691, 4.627, 8.147], [7.365, 0.767, 6.883], [6.987, 5.081, 9.96], [6.5, 9.371, 0.805], [8.877, 9.343, 5.191], [5.351, 7.68, 8.934], [1.814, 7.132, 3.68], [4.296, 4.313, 7.817], [9.795, 5.365, 1.048], [8.682, 9.705, 10.337], [3.136, 8.02, 10.983], [9.821, 7.196, 3.649], [2.421, 2.702, 5.72], [7.98, 3.508, 6.009], [6.626, 2.807, 8.415], [4.766, 9.178, 6.073], [7.16, 8.72, 7.176], [5.666, 0.542, 9.269], [1.977, 10.529, 0.531], [9.895, 4.446, 8.498], [5.951, 10.973, 2.951], [9.93, 8.854, 7.683], [7.47, 5.41, 4.026], [0.59, 8.934, 9.63], [9.738, 1.576, 5.182], [5.925, 6.438, 1.423], [0.401, 5.6, 5.638], [2.89, 0.424, 4.156], [9.935, 4.138, 4.165]]}}, "run_times": ["melt and quench on the learned potential PET-MAD-S 1.6 (with VASP's single points, to correct its pressure), 6 runs (100 atoms): 3,209 to 8,544 s each on 4 vCPUs (AMD EPYC, Intel Xeon).", "r²SCAN+rVV10 relaxation in VASP, 6 runs (100 atoms): 346 to 4,609 s each on 16 vCPUs (AMD EPYC).", "r²SCAN response to a field in VASP, 4 runs (100 atoms): 1,410 to 2,118 s each on 16 vCPUs (AMD EPYC).", "r²SCAN response to a field in VASP (again, by damped steps, as the Born charges had missed their sum rule) (100 atoms): 3,282 s on 16 vCPUs (AMD EPYC).", "r²SCAN+rVV10 force constants in VASP, 4 runs (100 atoms): 990 to 1,377 s each on 16 vCPUs (AMD EPYC).", "r²SCAN+rVV10 elastic constants in VASP, 6 runs (100 atoms): 924 to 2,236 s each on 16 vCPUs (AMD EPYC, Intel Xeon).", "HSE06 levels in VASP, 4 runs (100 atoms): 216 to 348 s each on 16 vCPUs (AMD EPYC).", "r²SCAN optical spectrum in VASP, 4 runs (100 atoms): 535 to 1,297 s each on 16 vCPUs (AMD EPYC, Intel Xeon)."]}